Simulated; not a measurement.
{"formula": "CuCr2O6", "space_group": "P-1", "property": "surface energy and band edges", "of": {"face": "(0 1 -1)", "termination": "O, with Cr at 1.66 Å beneath it as cut"}, "method": {"name": "r²SCAN on a slab, with HSE06 for the band edges that are marked so", "program": "dft", "known_error": "Magnets with a gap are untested, and on ten faces of other crystals ionisation energies were on average 0.8 eV too low in r²SCAN and 0.4 eV off in HSE06, and up to 1.7 and 1.1 too low."}, "notes": ["The slab was started in the crystal's magnetic order, and no other was tried at the face.", "The band edges given are the crystal's own.", "The surface stress is rough: in our test on one face of a metal, it went from 0.8 to 1.9 N/m with the mesh and the thickness.", "The moments are sizes, for each element's outermost atoms, however deep those lie. Each is within a sphere whose radius is about 0.4 of its atom's shortest bond, so a change in that bond at the face changes the value by that alone.", "The cut isn't flat, but goes round some atoms.", "The cut breaks 6.3 Cu–O (1.94 Å) bonds per nm², besides 6.3 Cu–O (2.55 Å) contacts, for the two new faces together.", "The slab's atoms weren't shaken in DFT, so any distortion that orders the orbitals at the face may have been missed. In our tests with a U on six faces whose ions have a choice of orbitals, shaking lowered two surface energies, by 12 and 23%.", "The slab is bare and stoichiometric. A learned potential (PET-OMat) chose its cut and starting positions, from which r²SCAN relaxed it, with its middle held. A reconstruction may have been missed.", "The remaining notes are on the crystal's structure and ground state.", "r²SCAN binds monovalent Cu in oxides too weakly against divalent Cu and the metal, by about 0.1 eV for each Cu atom in our test against measurement. So it makes Cu₂O unstable against CuO and Cu, though the real one is stable.", "r²SCAN can choose the wrong magnetic order, or give one to a crystal that really has none."], "caution": "Some of these results are doubtful; see the notes after them.", "structure": {"cell": {"a": 3.644, "b": 4.985, "c": 6.405, "alpha": 78.31, "beta": 86.55, "gamma": 73.79}, "sites": [["Cu", "1a", 0, 0, 0], ["Cr", "2i", 0.2134, 0.5282, 0.6789], ["O", "2i", 0.096, 0.8351, 0.7468], ["O", "2i", 0.2567, 0.5138, 0.3863], ["O", "2i", 0.3122, 0.2524, 0.8834]], "relaxed_in": "r²SCAN", "starting_structure": "a guess, made by putting other elements into another crystal's structure, and relaxing or resizing it with learned potentials", "slab": {"atoms": 45, "thickness_A": 17.3, "surface_cell": {"a": 3.64, "b": 8.88, "gamma": 101.5}}}, "values": {"surface_energy_J_per_m2": 0.35, "ionisation_energy_eV": 6.54, "electron_affinity_eV": 6.43, "ionisation_energy_hse06_eV": 8.56, "electron_affinity_hse06_eV": 6.41, "work_function_eV": 6.49, "gap_at_face_eV": 0.0, "tensile_surface_stress_averaged_over_directions_N_per_m": 0.6, "outer_atoms_move_out_from_slab_middle_A": {"O": -0.07}, "moment_within_spheres_of_topmost_atoms_μB": {"Cr": 0.51, "Cu": 0.4}, "their_moment_within_spheres_in_the_crystal_μB": {"Cr": 0.74, "Cu": 0.55}}, "ground_state": {"method": "r²SCAN", "program": "dft", "energy_above_hull_meV_per_atom": 72, "magnetic_order": "ferrimagnetic", "kind_of_order_is_decided_in_this_method": false}, "notes_on_the_results": {"notes": ["The slab has no gap. That may be because its faces have states of their own, but also because its d or f electrons have filled other orbitals than in the crystal, so all its values are doubtful.", "HSE06 was run on a mesh that is coarse for a slab with no gap, so its band edges are less sure.", "HSE06 changes the step in potential across the face by 0.7 eV, far more than usual, so its band edges are less sure.", "In r²SCAN+U (U = 1 eV on Cr) the crystal has a gap of 0.39 eV. Here it's relaxed and cut without the U, which our slabs keep only for closed shells, or for magnets with a clear gap. The slab's d or f electrons may still have settled in other orbitals than the crystal's, which isn't checked directly.", "The remaining notes are on the crystal's structure and ground state.", "The magnetic order is undecided, since the lowest states are too close to rank with confidence.", "The gap depends on the order: in r²SCAN and on the same k-points, another state, with opposed spins and no net moment, has a gap that is 0.20 eV wider.", "Without a U, the gap in r²SCAN of a compound with moments on an open d shell can be several times too narrow."]}, "run_times": {"this_property": ["The learned potential PET-OMat, first guess at the structure, which DFT may not use (9 atoms): 7 s on 4 vCPUs (AMD EPYC).", "The learned potential PET-OMat, screening and relaxations of candidate slabs, 3 runs (at most 96 atoms): from 80 s (1 face) to 6.3 min (15 faces) on 16 vCPUs (AMD EPYC), summing to 9.5 min.", "r²SCAN relaxation in a fixed cell, 8 runs (spin-polarised, cell with vacuum): from 58 s (27 atoms, 21 k-points, 8 steps) to 8.3 min (90 atoms, 30 k-points, 7 steps) on 16 vCPUs (Intel Xeon), summing to 38 min.", "r²SCAN single point, 10 runs (spin-polarised): from 20 s (27 atoms, 18 k-points, cell with vacuum) to 14 min (90 atoms, 72 k-points, cell with vacuum) on 16 vCPUs (Intel Xeon), summing to 40 min.", "HSE06 single point with band energies (9 atoms, 72 k-points, bands at 4 k-points, spin-polarised): 33 s on 16 vCPUs (Intel Xeon).", "r²SCAN single point with band energies, 2 runs (9 atoms, bands at 1 k-point, spin-polarised): 23 s (72 k-points) and 35 s (160 k-points) on 4 vCPUs (Intel Xeon).", "HSE06 single point, 2 runs (spin-polarised, cell with vacuum): 6.7 min (27 atoms, 18 k-points) and 16 min (54 atoms, 12 k-points) on 16 vCPUs (Intel Xeon).", "Together these used 30 vCPU-hours.", "These runs were for 3 cuts of its faces together."]}}